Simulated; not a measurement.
{"formula": "CaCrF4", "space_group": "I4/mcm", "property": "refractive index and optical absorption", "method": {"name": "r²SCAN+U by independent particles, moved to HSE06's gap, without excitons, local fields, phonons or spin–orbit coupling", "program": "dft", "known_error": "We have no test on magnets, and in our tests on 54 other crystals with direct gaps over 1.2 eV, it missed the refractive index measured below the gap by 3% on average."}, "notes": ["In a magnet one shift for all transitions is crude, and those within an ion's own shell, which colour many such crystals, are missing.", "The onsets share the error of HSE06's gap. In our tests on 44 magnetic insulators of 3d metals, HSE06 missed the measured gap, mostly an edge of absorption, by 0.7 eV on average, and was usually too wide.", "Coordinates of k are in the reciprocal axes of the conventional cell.", "The remaining notes are on the crystal's structure and ground state.", "In our tests on five chlorides and bromides, the gap in r²SCAN with a U was up to 1.5 eV too narrow. We have tested no fluoride, whose gap may be several eV too narrow.", "r²SCAN+U can choose the wrong magnetic order, or give one to a crystal that really has none."], "caution": "The crystal's structure or ground state is in some doubt; see the notes after the results.", "structure": {"cell": {"a": 5.421, "c": 10.592}, "sites": [["Ca", "4a", 0, 0, 0.25], ["Cr", "4d", 0, 0.5, 0], ["F", "16l", 0.185, 0.685, 0.13]], "relaxed_in": "r²SCAN+U (U = 1 eV on Cr)", "starting_structure": "a calculated one from the Alexandria database"}, "values": {"refractive_index_at_long_wavelengths": 1.5, "electronic_permittivity": 2.26, "refractive_index_at_589_nm": 1.51, "birefringence_at_long_wavelengths": 0.004, "birefringence_at_589_nm": 0.005, "abbe_number": 80, "onset_of_direct_absorption_at_1_per_μm_eV": 5.63, "onset_above_band_gap_eV": 1.14, "onset_of_direct_absorption_at_10_per_μm_eV": 9.45, "direct_absorption_at_589_nm_per_μm": 0, "efficiency_of_an_ideal_solar_cell_0.5_μm_thick_by_direct_absorption_percent": 0.0}, "ground_state": {"method": "r²SCAN+U", "program": "dft", "energy_above_hull_meV_per_atom": 0, "magnetic_order": "ferromagnetic", "kind_of_order_is_decided_in_this_method": false}, "notes_on_the_results": {"notes": ["Every transition is moved up by 1.92 eV, which makes the least direct gap 5.00 eV, as in HSE06. The band gap in HSE06 is 4.49 eV, and without a phonon or the flip of a spin nothing is absorbed between the two.", "The transition across r²SCAN+U's least direct gap, at the zone-boundary point k = (0.5, 0.5, 0), is forbidden or nearly so: its Kane energy 2|p|²/m is under 0.01 eV. No transition at that point up to 3.0 eV higher has a mean Kane energy of 1 eV.", "Direct absorption that is under 1 per μm, but can still matter in a thick piece, begins at the least direct gap of 5.00 eV.", "Some polarisation reaches 1 per μm at 5.62 eV, and at 5.70 eV all of them do, a spread of 0.08 eV. By axis, it is first reached at 5.62 eV across c and 5.70 eV along c.", "Up to 12 eV, the mean ε₂, smoothed, has peaks of 0.40 at 7.2 eV and 1.5 at 10.0 eV.", "The remaining notes are on the crystal's structure and ground state.", "The lowest calculated mixture of competing phases rests on the fitted energy of Cr, with which that metal's compounds are usually off by 0.1 eV for each of its atoms, and seldom by over 0.3. Alloys and other metal-rich compounds of Cr are left out in r²SCAN+U, and one of them might lower the mixture.", "The magnetic order is undecided, since the lowest states are too close to rank with confidence.", "The gap depends on the order: in r²SCAN+U and on the same k-points, another state, with opposed spins and no net moment, has a gap that is 0.17 eV wider."]}, "run_times": {"this_property": ["HSE06 single point with band energies (12 atoms, 32 k-points, bands at 2 k-points, spin-polarised): 23 s on 16 vCPUs (AMD EPYC).", "r²SCAN+U single point with independent-particle optics, 2 runs (12 atoms, 256 k-points, spin-polarised): 39 s (1 k-point for the optics, 39 empty bands) and 5.7 min (55 empty bands) on 4 vCPUs (AMD EPYC).", "Together these used 31 vCPU-minutes."]}}